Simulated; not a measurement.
{"formula": "LaAg3S3", "space_group": "R-3", "property": "refractive index and optical absorption", "method": {"name": "r²SCAN by independent particles, moved to HSE06's gap, without excitons, local fields, phonons or spin–orbit coupling", "program": "dft", "known_error": "In our tests on 54 crystals with direct gaps over 1.2 eV, it missed the refractive index measured below the gap by 3% on average, while Abbe numbers were about a quarter too high, and absorption near the edge was often only half the measured."}, "notes": ["r²SCAN misplaces the f levels of La, so the transitions from or to them are unreliable.", "The onsets share the error of HSE06's gap. In our tests on 80 compounds of Cu or Ag, HSE06 missed the measured gap by 0.35 eV on average, and was usually too narrow.", "The remaining notes are on the crystal's structure and ground state.", "r²SCAN puts Cu's and Ag's filled d levels too high, so such a compound's gap is typically 0.6 to 1.1 eV too narrow, and can close."], "values": {"refractive_index_at_long_wavelengths": 2.58, "electronic_permittivity": 6.64, "refractive_index_at_589_nm": 2.82, "refractive_index_at_589_nm_by_polarisation": {"across c": 2.8, "along c": 2.87}, "birefringence_at_long_wavelengths": 0.044, "birefringence_at_589_nm": 0.073, "abbe_number": null, "onset_of_direct_absorption_at_1_per_μm_eV": 2.32, "onset_above_band_gap_eV": 0.07, "onset_of_direct_absorption_at_10_per_μm_eV": 3.34, "direct_absorption_at_589_nm_per_μm": 0, "efficiency_of_an_ideal_solar_cell_0.5_μm_thick_by_direct_absorption_percent": 15.6}, "structure": {"cell": {"a": 7.349, "c": 20.6}, "sites": [["Ag", "18f", 0.0022, 0.3215, 0.1234], ["La", "6c", 0, 0, 0.3337], ["S", "18f", 0.0016, 0.348, 0.9212]], "relaxed_in": "r²SCAN", "starting_structure": "a calculated one from the Alexandria database"}, "ground_state": {"method": "r²SCAN", "program": "dft", "energy_above_hull_meV_per_atom": 37, "magnetic_order": "none"}, "notes_on_the_results": {"notes": ["Every transition is moved up by 0.58 eV, which makes the least direct gap 2.25 eV, as in HSE06. That is also its band gap.", "The transition across r²SCAN's least direct gap, at Γ, is allowed: its Kane energy 2|p|²/m is 2.08 eV, as a mean over polarisations (3.1 across c and 0.00 along c). That is summed over the 2 transitions within about 0.03 eV of the lowest.", "Some polarisation reaches 1 per μm at 2.28 eV, and at 2.41 eV all of them do, a spread of 0.13 eV. By axis, it is first reached at 2.28 eV across c and 2.41 eV along c.", "Up to 9 eV, the mean ε₂, smoothed, has peaks of 9.4 at 4.2 eV and 7.3 at 7.7 eV.", "The mean index rises by 0.2244 from 656 to 486 nm, for an Abbe number of 8.1, which doesn't count, since the crystal absorbs at or near those wavelengths.", "Sunlight (AM1.5G) offers 9.8 mA/cm² above the band gap of 2.25 eV, of which a film 500 nm thick on a mirror, with no reflection at its front, absorbs 8.7. With only the radiative loss of a perfect absorber with that gap, a film's efficiency would be 15.6%."]}, "run_times": {"this_property": ["HSE06 single point with band energies (14 atoms, 3×3×3 k-mesh, bands at 3 k-points): 25 s on 16 vCPUs (AMD EPYC).", "r²SCAN single point with independent-particle optics, 2 runs (14 atoms, 4×4×4 k-mesh): 20 s (1 k-point for the optics, 48 empty bands) and 21 min (84 empty bands) on 4 vCPUs (AMD EPYC).", "Together these used 91 vCPU-minutes."]}}